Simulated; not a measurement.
{"formula": "OsSbTe", "space_group": "P2_1/c", "property": "Mössbauer parameters", "of": {"nucleus": "189Os"}, "method": {"name": "r²SCAN", "program": "dft", "known_error": "These runs use's own PAW data, which differ from the ground state's."}, "notes": ["The parameters are for atoms at rest. Velocities are for the γ ray of 36.2 keV. The coupling is eQVzz, for the ground level's tabulated quadrupole moment Q of +860 mb (Stone, IAEA, INDC(NDS)-0833, 2021).", "The isomer shift is against a source of ¹⁸⁹Ir, from the density at the nucleus by a straight line that is fitted to the measured shifts of 5 sites. So few sites, none of them in an alloy, make the known error itself unsure, and three of them are complex ions, which we calculated in salts of our own choice. We haven't compared this nucleus's calculated couplings with measured ones.", "Spin–orbit coupling is left out, which can move the gradients at and beside Os, Sb and Te. In our tests it moved some heavy elements' by next to nothing, and Bi's in Bi₂Se₃ by over half."], "caution": "The crystal's structure or ground state is in some doubt; see the notes after the results.", "structure": {"cell": {"a": 6.663, "b": 6.564, "c": 6.734, "beta": 113.63}, "sites": [["Os", "4e", 0.2238, 0.0009, 0.2051], ["Sb", "4e", 0.3598, 0.1391, 0.6154], ["Te", "4e", 0.1534, 0.6345, 0.318]], "relaxed_in": "r²SCAN", "starting_structure": "a calculated one from the Materials Project"}, "values": {"sites": {"Os": {"isomer_shift_mm_per_s": 0.9, "quadrupole_coupling_mm_per_s": -9.64, "Vzz_1e21_V_per_m2": -13.5, "asymmetry": 0.47, "Vzz_axis": "along its bonds to Sb and Te"}}}, "ground_state": {"method": "r²SCAN", "program": "dft", "energy_above_hull_meV_per_atom": 0, "magnetic_order": "none"}, "notes_on_the_results": {"notes": ["By Löwdin's projections in the DFT code, Os's d orbitals hold 7.34 electrons, and dxy + dx²−y² − (dxz + dyz)/2 − dz² is −0.21, with z along the axis of Vzz. These counts move charge from anions to cations, so they compare only between sites with like neighbours, and to about 0.03 electron. A positive imbalance makes Vzz more positive, but uneven p orbitals, which aren't counted, often outweigh it.", "The remaining notes are on the crystal's structure and ground state.", "Without spin–orbit coupling, a narrow gap in r²SCAN of a compound of Sb, Te, Hg or Tl can be too wide as well as too narrow."]}, "run_times": {"this_property": ["r²SCAN single point with electric field gradients (12 atoms, 150 k-points): 22 s on 4 vCPUs (Intel Xeon).", "r²SCAN single point (12 atoms, 150 k-points): 36 s on 4 vCPUs (AMD EPYC).", "Together these used 3.9 vCPU-minutes."]}}